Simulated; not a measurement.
{"film": "amorphous In–Ga oxide (In:Ga = 3:1)", "defect": "two H in an oxygen vacancy", "method": "Plane-wave PAW DFT in VASP 6.6.1, with the potentials In_d, Ga_d_GW, Zn, O and H, at 450 eV, in a periodic amorphous cell of about 72 metal atoms, made self-consistent at the one k-point (¼, ¼, ¼). Each run begins with a rough one in PBEsol, which in a charged cell gives a BRMIX warning, as it starts from neutral atoms. Every run is a single point at a structure that r²SCAN relaxed in our DFT code, in a cell that a learned potential had quenched. A defect's structure is a minimum from a search about one site. It needn't be the lowest there, nor its charge the stable one. The cell has one defect for about 100 O, and a uniform background cancels any charge. Its O are matched to the perfect film's by the least movement, which also names any vacant site, and a distance from the defect is from the nearest of that site and its H. r²SCAN and LAK are meta-GGAs, and HSE06 is a screened hybrid. A shift is a core electron's binding energy, as XPS sees it, less its element's mean in the perfect cell. An initial-state shift has no hole, and is that of the depth of r²SCAN's 1s level, for the metals too. A shift with the hole comes from the cost in total energy of taking an electron from one atom's O 1s, In 3d, Ga 2p or Zn 2p shell and out of the cell, while the valence electrons relax, without spin, and the atoms and the other core electrons are held. That cost less the 1s level's depth is set against its mean over eight O, or two atoms of that metal, drawn at random from the perfect cell, and the difference is added to the initial-state shift. A defect's cell is aligned with the perfect one on the levels of the half of the atoms that lie furthest from the defect. The atoms described are any hydroxyl's O, the nearest metal to any H on metal and, where electrons are trapped, the nearby metal or pair of metals whose spheres gain most s electrons in r²SCAN. Beside an H, those must also match the metals that hold the electrons in our DFT code. If that leaves no O or no metal, the most changed one is added, which is that within 4 Å whose 1s level the defect moves most, up or down. In, Ga and Zn count as bonded to O within 2.65, 2.35 and 2.5 Å, and to H within 2.45, 2.2 and 2.25, and H to O within 1.3.", "film's_making": "The film is modelled by 8 cubic, periodic and stoichiometric cells of 180 atoms, with no surface and no hydrogen of their own. A learned potential cooled each from a melt, at 10 K/ps from 1,900 to 700 K, at no pressure. r²SCAN relaxed the cells to zero pressure, though a cube keeps a shear stress of about 1 GPa, and aged them: it put a vacancy (neutral, and +2) or a proton at each O, or a hydride beside each metal atom, relaxed, undid that and relaxed again, and kept any form that was over 0.04 eV lower with no O–O or metal–metal bond. A wider search can still find lower ones. A sputtered or ALD film isn't made so, and its structure may differ.", "known_errors": "An initial-state shift can have the wrong sign beside a defect: in our first 450 or so defects, r²SCAN's hole added 0.4 to 1.0 eV at a hydroxyl, and took 0.3 to 1.0 eV from a metal with trapped electrons, 0.2 ± 0.1 from a hydride's metal and 0.1 ± 0.2 from an O beside a vacancy. Beside a charged defect that was alone, with no free carriers, the shifts would be roughly 0.2 eV higher for each positive charge and lower for each negative one, which can be 100% of them, and that isn't added. The few drawn atoms leave the zero of the shifts with a hole unsure by about 0.04 eV, or 8% of a shift of 0.5 eV. In five defects' cells, a cutoff of 600 eV or four k-points moved r²SCAN's shifts by at most 0.01 eV, or 2% of their mean size. Between gases, such shifts were within about 5% of those of PySCF with all electrons, though each metal had only two or three gases. No larger cell was tried, and no second code has repeated a film.", "lab_check": "Against hydroxyls' measured O 1s shifts in eight crystalline hydroxides and oxyhydroxides, r²SCAN's were 14% (0.16 eV) off on average, mostly too small, which passes our bar of 25%. LAK's and HSE06's were 12% off. In amorphous InGaZnO₄, ZnGa₂O₄ and ZnAl₂O₄, seven separations of O 1s from a metal's line, less the same in that metal's own oxide, were 92% (0.23 eV) off in r²SCAN, which misses that bar, though the sources themselves scatter by 0.1 to 0.3 eV. The shifts of metal–metal bonds in GaSe and InSe had the right sign and were 33% too small, but are too few for a test. No shift at a vacancy or a hydride was checked.", "series": "XPS shifts: pairs of H in oxygen vacancies in amorphous In–Ga oxide (In:Ga = 3:1)", "cell": {"name": "cell 4, site 170", "atoms_with_no_defect": "In54 Ga18 O108", "side_Å": 13.26, "film's_density_g/cm³": 6.51}, "charge": "0", "hydrogen_is": "two H on metals", "metals_about_the_vacant_site_in_the_perfect_film": "In3", "atoms_within_4_Å_of_the_defect_or_described_below,_by_their_numbers_in_this_cell,_xyz_in_Å": "the vacant site: -1.86 -1.25 0.46; H 179: 0.00 0.00 0.00; H 180: -2.00 -1.19 0.55; In 42: 1.40 0.49 1.07; In 12: -0.20 -1.96 -0.15; In 23: -2.82 -2.42 1.85; In 20: -3.36 0.14 -0.16; O 160: 0.08 -1.10 -2.04; O 170: -1.06 -3.61 0.74; O 76: -1.85 1.25 -1.21; O 98: 0.79 -1.53 1.90; O 121: -4.56 -1.13 1.09; O 77: 0.05 1.91 1.92; O 166: 1.89 1.88 -0.59; In 3: 2.00 0.19 -1.90; O 114: -3.78 -1.45 -1.57; O 128: -2.38 -0.75 3.32; O 81: 2.80 -0.76 -0.08; In 38: -1.24 2.70 0.29; O 93: -2.78 1.68 1.40; In 27: -1.11 0.41 -3.04; O 117: -3.84 -3.89 0.50; O 102: -1.42 -3.36 3.25; In 0: -1.62 1.29 3.13; O 116: 0.70 1.48 -3.22; In 2: -5.13 -2.62 -0.58; O 151: 1.42 -3.29 -0.65; O 112: -1.64 -3.64 -2.41; In 24: -2.03 -4.92 -0.48; In 19: -0.22 -1.70 3.87; O 92: 2.51 1.13 2.70; In 49: 2.30 -2.86 1.19", "atoms": [{"line": "O 1s of atom 170", "is": "the most changed O within 4 Å", "neighbours_(and_how_many_O_each_metal_has)": "In at 2.03 Å (6 O), In at 2.06 Å (4 O), In at 2.39 Å (6 O), In at 2.42 Å (6 O)", "from_the_defect_Å": 2.51, "in_the_perfect_film": "In at 1.99 Å (5 O), In at 2.06 Å (5 O), In at 2.17 Å (6 O)", "moved_from_there_Å": 0.47, "initial-state_shift_in_r²SCAN_eV": -0.17, "of_which_the_change_from_the_perfect_film_eV": 0.36, "shift_with_the_hole_eV": {"r²SCAN": -0.43, "LAK": -0.48, "HSE06": -0.44}}, {"line": "In 3d of atom 42", "is": "the nearest metal to an H on metal", "neighbours": "O at 2.07, 2.14, 2.20, 2.21 and 2.27 Å; H at 1.83 Å; nearest metal In at 3.04 Å", "from_the_defect_Å": 1.83, "in_the_perfect_film": "O at 2.08, 2.10, 2.11, 2.18 and 2.18 Å; nearest metal In at 3.05 Å", "moved_from_there_Å": 0.07, "initial-state_shift_in_r²SCAN_eV": -0.24, "of_which_the_change_from_the_perfect_film_eV": -0.28, "shift_with_the_hole_eV": {"r²SCAN": -0.37, "LAK": -0.39, "HSE06": -0.39}}, {"line": "In 3d of atom 23", "is": "the nearest metal to an H on metal", "neighbours": "O at 2.17, 2.20, 2.23, 2.27, 2.30 and 2.39 Å; H at 1.97 Å; nearest metal In at 3.28 Å", "from_the_defect_Å": 1.97, "in_the_perfect_film": "O at 2.07, 2.18, 2.19, 2.25, 2.26 and 2.27 Å; nearest metal In at 3.24 Å", "moved_from_there_Å": 0.12, "initial-state_shift_in_r²SCAN_eV": 0.36, "of_which_the_change_from_the_perfect_film_eV": 0.53, "shift_with_the_hole_eV": {"r²SCAN": 0.17, "LAK": 0.2, "HSE06": 0.16}}], "other_atoms_within_4_Å": {"columns": "the atom (and its neighbours), its distance from the defect in Å, its initial-state shift in r²SCAN, and the change in that from the perfect film, in eV", "rows": ["In 12 (4 O and 2 H, was 5 O) 1.91 0.32 0.64", "In 20 (5 O and 1 H, was 6 O) 2.03 0.01 0.50", "O 160 (In4) 2.32 0.18 0.06", "O 76 (In4) 2.54 0.09 0.18", "O 98 (In4, was In3) 2.56 0.04 0.07", "O 121 (In4) 2.62 0.40 0.18", "O 77 (In3Ga) 2.71 0.14 -0.01", "O 166 (In3) 2.73 -0.33 -0.27", "In 3 (6 O) 2.76 0.09 0.11", "O 114 (In3) 2.78 -0.11 0.07", "O 128 (In4) 2.83 -0.02 0.12", "O 81 (In4) 2.90 0.11 -0.01", "In 38 (6 O) 2.99 -0.09 0.28", "O 93 (In4) 3.09 0.03 0.24", "In 27 (5 O) 3.26 0.15 0.12", "O 117 (In4) 3.27 0.08 -0.06", "O 102 (In4) 3.52 0.17 0.03", "In 0 (6 O) 3.60 0.07 0.07", "O 116 (In4) 3.62 0.45 0.04", "In 2 (5 O) 3.63 -0.15 0.07", "O 151 (In2Ga) 3.64 -0.60 0.07", "O 112 (In4) 3.74 0.02 -0.09", "In 24 (6 O, was 5 O) 3.79 0.10 0.05", "In 19 (6 O) 3.80 -0.17 -0.04", "O 92 (In2Ga2) 3.86 0.55 0.12", "In 49 (6 O) 3.86 -0.27 0.04"]}, "initial-state_shifts_in_r²SCAN_of_the_cell's_107_O": {"mean_change_from_the_perfect_film_of_the_17_within_4_Å_eV": 0.07, "greatest_eV": {"here": 0.71, "at_the_same_sites_in_the_perfect_film": 0.73}, "number_over_+0.8_eV": {"here": 0, "at_the_same_sites_in_the_perfect_film": 0}}, "mean_seconds_for_one_hole_on_16_vCPUs,_with_the_last_two_starting_from_r²SCAN's_orbitals": {"the start in PBEsol": 297, "r²SCAN": 443, "LAK": 657, "HSE06": 2725}, "run_times": ["r²SCAN ground state, with core levels and field gradients, in VASP, 2 runs (180 to 181 atoms): 410 to 552 s each on 16 vCPUs (AMD EPYC).", "single points with a core hole in r²SCAN, then LAK, then HSE06, in VASP, 3 runs (181 atoms): 3,506 to 4,458 s each on 16 vCPUs (AMD EPYC, Intel Xeon).", "LAK ground state, with core levels and field gradients, in VASP (181 atoms): 1,115 s on 16 vCPUs (AMD EPYC).", "HSE06 ground state, with core levels and field gradients, in VASP (181 atoms): 3,187 s on 16 vCPUs (Intel Xeon)."]}